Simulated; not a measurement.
{"formula": "C8H12Cl2N6O4", "space_group": "C2/c", "property": "effective masses", "method": {"name": "r²SCAN+rVV10 without spin–orbit coupling or phonons, as the bare bands' conductivity masses, averaged over each edge's carriers at 300 K", "program": "The DFT code and BoltzTraP2 26.3.1"}, "notes": ["A carrier's mass is the harmonic mean over directions.", "The distance to the next band is the least at one k-point, among the states within 0.1 eV of the edge.", "A density-of-states mass gives the effective density of states at 300 K, and can lie under the conductivity mass where a band isn't parabolic.", "Values are capped at 50 mₑ. A heavier mass is only rough, and the interpolation's noise can make it far too light.", "Coordinates of k are in the reciprocal axes of the conventional cell."], "caution": "The crystal's structure or ground state is in some doubt; see the notes after the results.", "structure": {"cell": {"a": 19.393, "b": 3.617, "c": 18.333, "beta": 115.85}, "sites": [["C", "8f", 0.0164, 0.1328, 0.0789], ["C", "8f", 0.0578, 0.1911, 0.4826], ["C", "8f", 0.0754, 0.0444, 0.5678], ["C", "8f", 0.1875, 0.3204, 0.8524], ["H", "8f", 0.0809, 0.1013, 0.7928], ["H", "8f", 0.0974, 0.3633, 0.88], ["H", "8f", 0.175, 0.1587, 0.7398], ["H", "8f", 0.2145, 0.463, 0.462], ["H", "8f", 0.2133, 0.0813, 0.5723], ["H", "8f", 0.2317, 0.2384, 0.1875], ["O", "8f", 0.1104, 0.3555, 0.4742], ["O", "8f", 0.1417, 0.0941, 0.6221], ["N", "8f", 0.1158, 0.2574, 0.84], ["N", "8f", 0.2122, 0.2202, 0.798], ["N", "8f", 0.2353, 0.4801, 0.9214], ["Cl", "8f", 0.0379, 0.298, 0.1756]], "relaxed_in": "r²SCAN+rVV10", "starting_structure": "a measured one from the Crystallography Open Database"}, "values": {"electron_mass_mₑ": 14, "electron_masses_by_direction_mₑ": {"along b": 4.9, "at 9° from [101]": "over 50", "at 12° from [10−1]": "over 50"}, "electron_density_of_states_mass_mₑ": 10, "effective_density_of_conduction_states_at_300_K_per_cm3": 8.1e+20, "conduction_bottom_at": "Γ", "distance_to_the_next_conduction_band_eV": 0.0, "hole_mass_mₑ": 5.6, "hole_masses_by_direction_mₑ": {"along c": 3.7, "along b": 3.8, "normal to the bc plane": "over 50"}, "hole_density_of_states_mass_mₑ": 8.7, "effective_density_of_valence_states_at_300_K_per_cm3": 6.5e+20, "valence_top_at": "near k = (0, 0.2, 0)", "distance_to_the_next_valence_band_eV": 0.0}, "ground_state": {"method": "r²SCAN+rVV10", "program": "dft", "energy_above_hull_meV_per_atom": 182, "magnetic_order": "none"}, "notes_on_the_results": {"notes": ["Electrons, whose edge lies at Γ: 4.90 mₑ along b, 86 at 9° from [101] and 360 at 12° from [10−1], with a harmonic mean of 13.7. Their density-of-states mass, with all bands and valleys, is 10.1 mₑ. At the edge's own wavevector, the next band lies 0.02 eV higher. Among the states within 0.1 eV of the edge, that vertical distance falls to zero.", "Holes, whose edge lies at a point near k = (0, 0.2, 0): 3.73 mₑ along c, 3.76 along b and 560 normal to the bc plane, with a harmonic mean of 5.60. Their density-of-states mass, with all bands and valleys, is 8.72 mₑ. At the edge's own wavevector, the next band lies 0.09 eV lower. Among the states within 0.1 eV of the edge, that vertical distance falls to zero.", "The remaining notes are on the crystal's structure and ground state.", "In our tests on crystals of molecules, so narrow a gap in r²SCAN+rVV10 was typically 25 to 40% narrower than HSE06's, which may itself be too narrow."], "on_the_method": {"known_error": "We have no test on crystals of molecules or on bands as narrow as its electrons' and holes', whose masses depend strongly on the functional, and whose real carriers often hop as small polarons."}}, "run_times": {"this_property": ["r²SCAN+rVV10 single point with band energies, 5 runs (64 atoms, 40 k-points): from 28 s (bands at 34 k-points) to 2.4 min (bands at 205 k-points) on 16 vCPUs, summing to 6.5 min.", "BoltzTraP2, band interpolation and Boltzmann transport (64 atoms, 4 bands, 337 irreducible k-points): 3 s on 4 vCPUs (AMD EPYC).", "Together these used 1.7 vCPU-hours."]}}